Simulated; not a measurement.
{"formula": "BaAl4O7", "space_group": "Pmn2_1", "property": "point defect", "of": {"defect": "Ba vacancy"}, "method": {"name": "HSE06 supercell at one k-point, with the atoms held where r²SCAN left them after a search in PBEsol, and corrected for its size", "program": "VASP 6.6.1, with our DFT code for the band gap and the permittivities, and pydefect 0.10.1 for the correction", "known_error": "This sort of defect wasn't checked systematically, but donors' levels deeper than 0.1 eV were 0.3 eV from measured ones on average, and anion vacancies' 0.5 eV; it binds localised holes less deeply than our study in r²SCAN, by up to 2 eV in the widest gaps."}, "notes": ["Charges from +4 to −2 were calculated, in a supercell of 96 atoms whose images lie 10.3 Å apart. There, at one mean-value k-point, away from Γ, VASP relaxed 38 defect structures with PBEsol, and then, with r²SCAN, the best at each charge that the defect held. A relaxation stops, often at its first step in the second functional, once it is predicted to gain under 4 meV more in the first or 8 meV in the second, and that gain is counted. One that runs out of steps may have up to 50 meV left. The size correction (after Kumagai and Oba) uses a static permittivity of 9.0 to 12.8 by axis.", "Only the nearest neighbours are listed, so longer bonds may be left out.", "The remaining notes are on the crystal's structure and ground state.", "The gap in r²SCAN is typically 20 to 30% too narrow, by our tests."], "caution": "Some of these results are doubtful; see the notes after them.", "values": {"host_band_gap_eV": 6.06, "stable_charges": null, "transition_levels": [{"charges": "+2/+1", "above_valence_band_eV": null, "below_conduction_band_eV": null}, {"charges": "+1/-1", "above_valence_band_eV": null, "below_conduction_band_eV": null}, {"charges": "-1/-2", "above_valence_band_eV": 1.25, "below_conduction_band_eV": 4.81}]}, "structure": {"cell": {"a": 12.823, "b": 5.151, "c": 4.902}, "sites": [["Ba", "2a", 0, 0.1774, 0], ["Al", "4b", 0.1188, 0.6794, 0.4802], ["Al", "4b", 0.2495, 0.1781, 0.4708], ["O", "2a", 0, 0.7966, 0.3668], ["O", "4b", 0.1324, 0.735, 0.8288], ["O", "4b", 0.1365, 0.3515, 0.4076], ["O", "4b", 0.2232, 0.8641, 0.3259]], "relaxed_in": "r²SCAN", "starting_structure": "a calculated one from the Alexandria database"}, "ground_state": {"method": "r²SCAN", "program": "our DFT code", "energy_above_hull_meV_per_atom": 38, "magnetic_order": "none"}, "notes_on_the_results": {"notes": ["VASP then ran HSE06 on four of the defect's structures and on the perfect cell, with the atoms held. Those are the states that were stable in r²SCAN or might become so, and the hybrid hasn't tested any other charge. The valence-band top is the perfect cell's highest level, moved by r²SCAN's step from its k-point to the true top, and the gap of 6.1 eV is HSE06's by our DFT code.", "As the Fermi level rises through the gap, the defect's charge seems to go from +2 to +1, then −1, then −2. (+2/+1) isn't settled, and came out 0.90 eV above the valence-band top and 5.16 eV below the conduction-band bottom. (+1/−1) isn't settled: at a charge of 0, a further hole may well be held like the one before it, but this method can't show by how much. Whatever that state's energy, the charges +1 and −1 cross 1.11 eV above the valence-band top and 4.95 eV below the conduction-band bottom, so the acceptor level is at least that deep. The charge of +1 may not be stable at all, since the state at a charge of 0 may lie lower. (−1/−2) lies 1.25 eV above the valence-band top and 4.81 eV below the conduction-band bottom.", "Counting from the valence-band top, the study from r²SCAN's energies, in the same gap, has (+2/−1) unsettled at 0.61 eV; (−1/−2) at 2.25 eV. That study's energy at a charge of −1 isn't plain r²SCAN's, whose self-interaction tends to spread a carrier. The trapped hole's energy is taken from its orbital, as calculated in the same structure without that carrier. Not all of that study's levels are settled.", "At a charge of −2, its 5 nearest O (at first 2.66 to 2.96 Å away) move by 0.2 to 0.4 Å outwards. At a charge of −1, with one unpaired electron and 78% of the atoms' spin on one O, its 5 nearest O (at first 2.66 to 2.96 Å away) move about 0.2 Å outwards. At a charge of +1, with one unpaired electron and 61% of the atoms' spin on one O, one O atom nearby moves 2.9 Å, and then has 1 O at 1.38 Å. At a charge of +2, one O atom nearby moves 2.4 Å, and then has 2 O at 1.48 Å.", "At a charge of +1, HSE06 leaves a force of 1.3 eV/Å, net of any in the perfect cell, on an atom, so that state might gain up to some tenths of an eV by relaxing. With self-interaction taken out, the study in r²SCAN traps a hole 2.25 eV from the valence-band top, at a charge of −1. Methods can differ by half an eV or more on such a carrier, even on one structure.", "At a charge of +4 and +2 at least one starting structure didn't settle, or rearranged the whole cell, and is left out. At a charge of 0 or above, the vacancy's holes can bond the anions around it in many ways. So further starting structures brought those anions together, or moved one towards the empty site. The most promising new structures, if any, were also relaxed in r²SCAN, and count where it finds them clearly lower. A still lower one isn't ruled out.", "HSE06 often makes so wide a gap too narrow, by a few tenths of an eV or, in the widest, by over 2 eV, so levels may lie further from one edge or both than is given, and one just inside the true gap may be missed.", "The remaining notes are on the crystal's structure and ground state.", "Another structure of this formula, one built by analogy with a form of SrAl₄O₇, in space group C2/c, lies 21 meV per atom below the crystal."]}, "run_times": {"this_property": ["Our DFT code, r²SCAN single point (24 atoms, 32 k-points): 23 s on 4 vCPUs (AMD EPYC).", "Our DFT code, HSE06 single point (24 atoms, 18 k-points): 61 s on 16 vCPUs (AMD EPYC).", "Our DFT code, r²SCAN single point with band energies (24 atoms, 64 k-points, bands at 4 k-points): 34 s on 4 vCPUs (AMD EPYC).", "Our DFT code, r²SCAN DFPT Γ-point phonons, permittivity and Born charges with their ground state (24 atoms, 32 k-points, further k-points of its own for the field's response): 64 s on 16 vCPUs (AMD EPYC).", "pydefect, finite-size charge corrections, 45 runs: 2 to 4 s each on 4 vCPUs, summing to 1.9 min.", "Its runs, timed or not, include those on the perfect crystal, and the semilocal search for the defect's structures."]}}